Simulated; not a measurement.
{"what": "The least recoil energy that knocks RuO off a surface, as in sputtering and in the ion step of plasma atomic layer etching", "surface": "bare Ru(0001), then modified (added O: 18 in the cell, or 23.8 per nm²)", "kick": "It's given to the group RuO, led by its Ru, with ligands that it shared with its neighbours, along the outward normal. All its atoms get the same velocity, whereas a real collision usually hits one. Of a recoil of the Ru alone, only 86% would be the motion of the group as a whole, so its threshold could be quite different.", "series": "Other records change the material, its ending, the modifier, its coverage, the kicked atoms or the angle.", "method": "Born–Oppenheimer molecular dynamics in plane-wave PAW DFT, with r²SCAN in VASP, a cutoff of 400 eV and no dipole correction. It has a shifted 2×2 mesh, Gaussian smearing of 0.2 eV, whose free energy it follows, and the PAW files O and Ru.", "search": "The kicked atoms are given one common velocity, and the rest start still, at 0 K. Velocity Verlet moves them on VASP's forces, with no thermostat and a time step that keeps each move under about 0.1 Å. As bonds stretch, the electrons are solved again from spin-polarised starts, and a lower state is taken. A trial near the threshold then goes back to about where that state became the lower. The energy that it still gains is added to the outward motion of the kicked atoms and their ligands. A trial ends once the leading atom has turned back, or has come clear, with whatever it carries, by 2.5 Å more than the covalent radii's sum and at least 4 Å, or by 0.8 Å less once it's over the whole slab and pulled by under 0.2 eV/Å. One that does neither in 1.6 ps or 700 steps, or that nears the slab's next image, counts as not leaving. One that is clear counts as leaving if it has energy to spare. That is its kinetic energy along the normal, less the binding that remains and the numerical drift of the total energy, of which a hot molecule, or one with atoms that weren't kicked, is charged only its rise's share. The binding comes from the slab and the fragment calculated apart, each neutral and as it stands. Kicks are tried until one that takes it off and one that doesn't lie within 6%. That assumes that a stronger kick never does less, which can fail where the atom runs into others or can take them with it.", "limits": "This is one site and one direction, and counts only the first flight. What leaves is taken to be neutral, and the electrons stay in their lowest state that was found. Their total spin is free to change, which a real flight may be too quick for, and would then cost more. There are no vibrations, which would spread the threshold, and no spin–orbit coupling, which would lower it for a heavy open-shell atom. It isn't the ion energy at which sputtering begins, since an ion passes on only part of its energy, and that has to be turned outwards.", "check_against_measurements": "Three thresholds in r²SCAN were checked against electron-beam damage. A threshold's largest part is the energy to free an atom, which was checked by 24 elements' cohesive energies, without zero-point or spin–orbit terms. In r²SCAN those are a mean of 0.36 eV (6%) off, and the differences between elements 0.51 eV (25%), of which 94% have the right sign. The three thresholds meet the marks that were set beforehand, but those differences miss theirs, of 20%, so a comparison between elemental solids is rough. Ru's own cohesive energy is 6.36 eV, 5.7% under the measured one (Kittel, 2005). Its bonds to other elements weren't checked.", "slab": "Ru₆₀O₁₈, over 76 Å². The slab was cut from the bulk crystal, with 5 atomic layers. The lowest 2 are held at the bulk's places. The modified layer is the lowest, in r²SCAN+rVV10 in our DFT code, of those that learned potentials proposed after 22,365 trial structures. A plasma leaves a layer that is less ordered, and often thicker. Its lattice is r²SCAN+rVV10's, from our DFT code. Its free atoms were relaxed in r²SCAN in VASP, to a largest force of 0.04 eV/Å.", "threshold_in_r²SCAN": {"no_threshold": "The search was stopped unfinished, for want of computing time. A kick of 12.6 eV took the Ru off, as RuO₂. One of 11.37 eV didn't."}, "the_kicked_atoms": {"about": "In r²SCAN, before the kick. Bonds are judged by distance, up to 1.25 times the covalent radii's sum, but none is counted between a compound's cations, and only one for an H on a non-metal. Bader's charges scatter by about 0.1 e between like atoms.", "kicked_mass_Da": 117.1, "depth_of_the_Ru_under_the_highest_atom_Å": 1.46, "bonds_to_the_rest_Å": {"Ru–Ru": [2.44, 3.09, 3.51, 3.58, 3.62, 3.64], "Ru–O": [1.91, 1.92, 1.95, 1.96], "O–Ru": [1.9]}, "bonds_within_the_group_Å": {"Ru–O": [1.89]}, "in_the_way": "Going straight, a kicked Ru would pass 1.50 Å from O 69. They're 1.91 Å apart at rest, and their covalent radii sum to 2.12. That atom is carried off too.", "Bader_charges_e": {"the_kicked_Ru": 1.63, "the_whole_group": 0.91, "mean_of_the_atoms_that_hold_it": {"O": -0.77, "Ru": 1.14}}}, "frozen_removal_energy": {"about": "The energy to take the kicked atoms far away with every atom frozen, theirs and the slab's, as single points on the r²SCAN structure. The slab and the free atoms are each neutral, and each the lowest that a few starting spins led to. The other methods start from r²SCAN's electronic states, and only rVV10 has long-range dispersion. Nothing relaxes, so it's more than a desorption energy.", "eV": {"r²SCAN": 8.75, "r²SCAN+rVV10": 9.18, "PBEsol": 9.6, "RPBE": 6.88}, "the_methods": "agree that it costs energy", "spread_eV": 2.72, "spread_%_of_r²SCAN's": 31.1, "moments_in_r²SCAN_μB": {"free RuO": 4, "the slab that is left": 0.5}}, "trials_in_r²SCAN": [{"kick_eV": 11.37, "outcome": "the Ru turned back", "after_fs": 306, "steps_calculated": 135, "highest_rise_of_the_group's_centre_Å": 5.42, "drift_of_the_total_energy_%_of_the_kick": 3.7}, {"kick_eV": 12.6, "outcome": "RuO₂ leaves", "after_fs": 238, "steps_calculated": 116, "highest_rise_of_the_group's_centre_Å": 6.32, "kinetic_energy_along_the_normal_eV": 2.37, "binding_that_remains_eV": 0.1, "spare_eV": 2.08, "gained_by_changes_of_spin_state_eV": 0.08, "drift_of_the_total_energy_%_of_the_kick": 2.5}], "the_slowest_flight_that_left": {"about": "In r²SCAN, after the kick of 12.6 eV. The rise, the kinetic energy and the pull are along the normal, for the centre of mass of the kicked atoms with any ligands that hung on them, less any that have broken away. Their moment is that within the PAW spheres, which hold only part of it.", "columns": ["fs", "rise_Å", "kinetic_energy_eV", "the_cell's_potential_energy_eV", "pull_back_eV_per_Å", "moment_μB"], "rows": [[13.25, 0.58, 10.15, 1.9, 5.32, 1.03], [24.3, 1.01, 8.35, 3.06, 2.69, 1.56], [38.52, 1.52, 7.39, 4.03, 1.54, 1.87], [53.62, 2.03, 6.68, 4.3, 0.56, 1.97], [68.72, 2.52, 6.17, 4.97, 1.91, 2.14], [84.82, 3.02, 5.12, 5.25, 2.33, 2.71], [105.55, 3.57, 3.66, 5.98, 2.63, 2.53], [126.46, 4.05, 3.23, 7.12, -4.3, 1.61], [145.23, 4.51, 3.42, 6.99, 3.57, 1.83], [170.37, 5.02, 1.87, 6.92, -1.06, 0.04], [193.83, 5.5, 2.43, 7.68, 4.53, 0.09], [222.91, 6.03, 2.74, 7.31, 0.58, 0.0]], "hardest_pull_eV_per_Å": 5.42, "at_a_rise_of_Å": 0.4, "as_RuO₂_comes_clear": {"angle_from_the_normal_deg": 27, "kinetic_energy_of_its_sideways_motion_eV": 0.64, "kinetic_energy_of_its_rotation_and_vibration_eV": 0.83, "kinetic_energy_of_the_slab_eV": 1.05, "largest_move_of_an_atom_of_the_slab_Å": 0.93}}, "tests_of_the_method": {"The frozen removal energy in r²SCAN on a shifted 4×4 mesh": {"eV": 8.79, "difference_eV": 0.04, "difference_%": 0.4}}, "structure": {"about": "In Å, with atoms counted from 0.", "cell": [[9.343, 0.0, 0.0], [-4.671, 8.091, 0.0], [0.0, 0.0, 26.4]], "symbols": ["Ru", "Ru", "Ru", "Ru", "Ru", "Ru", "Ru", "Ru", "Ru", "Ru", "Ru", "Ru", "Ru", "Ru", "Ru", "Ru", "Ru", "Ru", "Ru", "Ru", "Ru", "Ru", "Ru", "Ru", "Ru", "Ru", "Ru", "Ru", "Ru", "Ru", "Ru", "Ru", "Ru", "Ru", "Ru", "Ru", "Ru", "Ru", "Ru", "Ru", "Ru", "Ru", "O", "O", "O", "Ru", "Ru", "Ru", "Ru", "Ru", "Ru", "Ru", "Ru", "Ru", "Ru", "Ru", "Ru", "Ru", "Ru", "Ru", "Ru", "Ru", "Ru", "O", "O", "O", "O", "O", "O", "O", "O", "O", "O", "O", "O", "O", "O", "O"], "positions": [[-1.557, 5.394, 2.0], [3.114, 0.0, 2.0], [0.779, 1.348, 2.0], [0.779, 4.045, 2.0], [0.779, 6.742, 2.0], [3.114, 2.697, 2.0], [3.114, 5.394, 2.0], [7.786, 0.0, 2.0], [5.45, 1.348, 2.0], [5.45, 4.045, 2.0], [-3.893, 6.742, 2.0], [-1.557, 2.697, 2.0], [-0.779, 4.045, 4.126], [-0.779, 6.742, 4.126], [1.557, 0.0, 4.126], [1.557, 2.697, 4.126], [1.557, 5.394, 4.126], [3.893, 1.348, 4.126], [3.893, 4.045, 4.126], [3.893, 6.742, 4.126], [6.228, 0.0, 4.126], [6.228, 2.697, 4.126], [-3.114, 5.394, 4.126], [-0.779, 1.348, 4.126], [-1.558, 5.402, 6.26], [3.126, 0.008, 6.224], [0.762, 6.723, 6.252], [3.112, 5.375, 6.256], [7.776, -0.01, 6.223], [-3.892, 6.758, 6.251], [-0.776, 4.057, 8.429], [-0.73, 6.689, 8.391], [1.501, 5.436, 8.447], [3.938, 4.096, 8.395], [3.898, 6.736, 8.432], [-3.17, 5.352, 8.441], [-2.442, 6.732, 10.83], [1.77, 1.347, 13.317], [-0.088, 8.219, 12.974], [2.224, 6.74, 10.615], [6.867, 1.348, 10.508], [-4.782, 8.124, 10.611], [6.05, 0.037, 11.695], [-0.804, 6.737, 11.91], [1.458, 5.467, 11.922], [0.785, 1.347, 6.272], [5.451, -4.064, 6.252], [3.126, 2.682, 6.222], [5.449, 1.345, 6.238], [10.104, -4.029, 6.251], [-1.569, 2.697, 6.221], [1.453, -0.018, 8.407], [1.456, 2.714, 8.412], [4.0, 1.352, 8.368], [6.268, -0.002, 8.342], [6.271, 2.699, 8.341], [-0.761, 1.343, 8.418], [-0.111, 2.667, 10.614], [4.628, -2.671, 10.649], [2.226, 4.056, 10.832], [4.582, 2.57, 12.971], [9.296, -2.719, 10.648], [-2.448, 4.051, 10.611], [8.536, -4.04, 11.907], [1.331, 2.677, 11.954], [3.781, -4.047, 11.816], [2.969, 2.668, 13.956], [3.11, 2.701, 9.563], [-1.56, 8.081, 9.551], [5.458, 1.351, 14.158], [0.538, 1.348, 14.431], [-3.334, 8.117, 11.948], [3.784, 6.748, 11.818], [2.97, 0.028, 13.958], [-5.638, 9.44, 11.794], [6.049, 2.661, 11.69], [6.127, 5.323, 11.918], [3.602, 1.348, 11.866]], "held_atoms": [0, 1, 2, 3, 4, 5, 6, 7, 8, 9, 10, 11, 12, 13, 14, 15, 16, 17, 18, 19, 20, 21, 22, 23], "kicked_atoms": [38, 73], "direction_of_the_kick": [0, 0, 1], "moves_of_over_0.2_Å_by_the_end_of_the_trial_at_12.6_eV": {"Ru 37": [0.29, -0.08, -0.07], "Ru 38": [-0.31, 1.63, 6.27], "Ru 40": [-0.2, -0.05, 0.33], "O 42": [-0.2, -0.11, 0.01], "Ru 60": [0.24, -0.1, 0.82], "Ru 62": [-0.12, -0.14, 0.31], "O 63": [-0.12, -0.13, -0.11], "O 66": [0.27, 0.05, 0.74], "O 69": [-0.87, 1.11, 3.47], "O 70": [0.48, -0.26, 0.08], "O 73": [2.46, 1.51, 6.68], "O 75": [0.05, -0.04, 0.57], "O 77": [0.3, -0.14, 0.87]}}, "run_times": ["r²SCAN relaxation in VASP (78 atoms): 4,644 s on 32 vCPUs (AMD EPYC).", "single point in VASP (r²SCAN), 5 runs (75 to 78 atoms): 885 to 5,234 s each on 32 vCPUs (AMD EPYC, Intel Xeon).", "single points of a free atom or molecule in VASP, in several spin states (r²SCAN), 2 runs (2 to 3 atoms): 142 to 380 s each on 16 vCPUs (AMD EPYC, Intel Xeon).", "a leg of a r²SCAN trajectory in VASP, 20 runs (78 atoms): 3,890 to 14,598 s each on 32 vCPUs (AMD EPYC, Intel Xeon).", "single points in VASP (r²SCAN, r²SCAN+rVV10, PBEsol, RPBE), 2 runs (76 to 78 atoms): 1,010 to 1,863 s each on 32 vCPUs (AMD EPYC).", "single points of a free atom or molecule in VASP, in several spin states (r²SCAN, r²SCAN+rVV10, PBEsol, RPBE) (2 atoms): 198 s on 16 vCPUs (Intel Xeon).", "r²SCAN single point in VASP, with Bader's charges by critic2 (78 atoms): 1,413 s on 32 vCPUs (AMD EPYC)."]}